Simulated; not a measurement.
{"formula": "Cr4OF11", "space_group": "P-1", "property": "band gap", "method": {"name": "HSE06, without phonons or spin–orbit coupling", "program": "dft", "known_error": "In our tests on 44 magnetic insulators of 3d metals, HSE06 missed the measured gap, mostly an edge of absorption, by 0.7 eV on average, and was usually too wide."}, "notes": ["Whether the gap is direct is left open, since the calculated cell is nearly 4 copies of a smaller one, whose bands it folds together.", "Excitations within a partly filled d shell can absorb light far below this gap.", "The remaining notes are on the crystal's structure and ground state.", "r²SCAN+U can choose the wrong magnetic order, or give one to a crystal that really has none."], "caution": "The crystal's structure or ground state is in some doubt; see the notes after the results.", "values": {"band_gap_eV": 2.69, "gap_type": null, "least_direct_gap_eV": null, "sizes_of_the_largest_moments_within_atomic_spheres_μB": {"Cr": 2.44, "O": 0.48}}, "structure": {"cell": {"a": 4.929, "b": 5.218, "c": 16.343, "alpha": 84.72, "beta": 81.33, "gamma": 61.81}, "sites": [["Cr", "1a", 0, 0, 0], ["Cr", "1h", 0.5, 0.5, 0.5], ["Cr", "2i", 0.111, 0.141, 0.6284], ["Cr", "2i", 0.2406, 0.2727, 0.2548], ["Cr", "2i", 0.3796, 0.3675, 0.8734], ["O", "2i", 0.1948, 0.5659, 0.3132], ["F", "2i", 0.0585, 0.6838, 0.9369], ["F", "2i", 0.0919, 0.0988, 0.346], ["F", "2i", 0.0882, 0.72, 0.4698], ["F", "2i", 0.1655, 0.5229, 0.7776], ["F", "2i", 0.1566, 0.1504, 0.9039], ["F", "2i", 0.3036, 0.9488, 0.1895], ["F", "2i", 0.3452, 0.3453, 0.5958], ["F", "2i", 0.3424, 0.9675, 0.7196], ["F", "2i", 0.41, 0.7809, 0.0305], ["F", "2i", 0.4006, 0.41, 0.1566], ["F", "2i", 0.4361, 0.8169, 0.5633]], "relaxed_in": "r²SCAN+U (U = 1 eV on Cr)", "starting_structure": "a calculated one from the Alexandria database"}, "ground_state": {"method": "r²SCAN+U", "program": "dft", "energy_above_hull_meV_per_atom": 28, "band_gap_eV": 1.04, "magnetic_order": "ferromagnetic", "kind_of_order_is_decided_in_this_method": false}, "notes_on_the_results": {"notes": ["The remaining notes are on the crystal's structure and ground state.", "The magnetic order is undecided, since the runs disagree on how the lowest states rank."]}, "run_times": {"this_property": ["HSE06 single point with band energies (32 atoms, 24 k-points, bands at 6 k-points, spin-polarised): 2.4 min on 16 vCPUs (Intel Xeon)."]}}